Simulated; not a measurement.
{"material": "amorphous Hf₇₀Ta₁₂Zr₁₀La₈ oxide", "nominal_atomic_percent": {"Hf": 23.18, "La": 2.65, "O": 66.89, "Ta": 3.97, "Zr": 3.31}, "how_its_cells_were_made": "The learned potential PET-MAD-S 1.6 cooled 6 melts of about 101 atoms (starting temperature 4100 to 4400 K) at 90 to 96 K/ps, with its pressure corrected to DFT's, to 45% of their starting temperature, and then to 300 K in a few ps. VASP, in r²SCAN+rVV10 without spin, then relaxed each glass's atoms and volume at 0 K. Springs kept the hot anions from pairing. So fast a quench leaves more disorder than a real glass has, and the composition may really crystallise or unmix.", "cell": "Number 4 of 6. One cell's values scatter about the glass's.", "atoms_in_the_cell": {"Hf": 23, "La": 2, "O": 67, "Ta": 4, "Zr": 4}, "structure": {"method": "A learned potential's quench, last relaxed in r²SCAN+rVV10 by our DFT code.", "cubic_cell_side_angstrom": 10.712, "positions_angstrom": {"Hf": [[8.4, 3.75, 4.34], [8.84, 7.73, 10.51], [3.58, 5.28, 1.82], [2.09, 2.37, 0.6], [10.39, 6.67, 6.16], [0.22, 1.9, 3.35], [6.07, 10.41, 9.47], [3.2, 2.82, 4.81], [0.92, 4.87, 3.71], [4.82, 7.92, 3.29], [1.07, 8.04, 3.35], [3.5, 1.36, 7.71], [5.85, 0.57, 5.19], [8.66, 7.12, 3.13], [7.49, 9.9, 1.82], [8.16, 9.1, 7.31], [2.93, 0.07, 3.39], [2.98, 9.01, 0.46], [0.12, 10.41, 1.09], [5.92, 3.7, 6.8], [3.49, 9.18, 6.21], [6.92, 4.73, 1.48], [8.78, 1.3, 6.59]], "La": [[5.33, 7.05, 9.31], [8.92, 2.09, 10.07]], "O": [[6.49, 8.81, 8.2], [2.17, 0.19, 0.79], [10.01, 7.95, 4.49], [9.29, 8.71, 1.68], [4.44, 4.44, 5.66], [4.54, 3.66, 8.33], [8.49, 7.23, 6.67], [6.97, 8.31, 3.13], [4.79, 10.46, 7.0], [4.71, 9.75, 4.53], [9.47, 1.9, 4.77], [7.16, 2.29, 5.71], [6.2, 0.36, 0.76], [7.61, 4.68, 5.96], [4.07, 9.44, 2.15], [1.56, 8.85, 9.64], [4.33, 7.38, 5.2], [5.07, 3.88, 2.13], [6.04, 5.74, 7.51], [2.89, 7.08, 2.73], [3.08, 6.93, 10.56], [4.61, 1.63, 3.62], [10.67, 6.57, 10.29], [7.83, 6.49, 9.33], [9.95, 5.22, 7.63], [3.39, 7.53, 7.55], [4.15, 1.93, 0.84], [7.27, 2.98, 2.77], [10.01, 3.71, 2.87], [2.78, 0.78, 5.22], [6.56, 2.76, 0.35], [10.06, 2.34, 7.74], [1.5, 6.44, 5.07], [10.68, 6.37, 2.56], [5.31, 6.44, 1.99], [1.12, 3.14, 4.71], [7.52, 3.64, 8.34], [0.66, 7.93, 7.48], [2.99, 4.66, 3.75], [4.77, 2.07, 6.19], [0.22, 1.82, 1.26], [1.51, 4.42, 1.73], [8.39, 6.33, 1.23], [2.27, 1.97, 2.86], [2.25, 2.08, 9.24], [2.39, 2.83, 6.8], [7.14, 8.86, 0.05], [9.96, 10.33, 6.87], [6.72, 0.48, 3.22], [0.45, 3.73, 10.09], [3.27, 4.12, 0.06], [1.18, 8.66, 1.48], [9.44, 8.85, 8.95], [7.54, 10.37, 5.86], [5.02, 1.4, 9.13], [5.74, 5.01, 10.47], [0.02, 0.25, 9.72], [8.9, 0.44, 1.18], [2.17, 10.39, 7.52], [8.67, 4.02, 0.53], [7.62, 5.43, 3.38], [2.26, 9.09, 4.55], [0.64, 10.58, 3.13], [7.77, 0.51, 8.42], [9.9, 5.17, 4.9], [1.91, 5.35, 7.72], [4.43, 9.33, 9.87]], "Ta": [[4.89, 3.28, 10.14], [0.48, 9.83, 8.3], [8.01, 5.39, 7.78], [5.81, 1.88, 2.04]], "Zr": [[3.27, 5.96, 6.12], [10.36, 4.97, 0.88], [0.97, 3.47, 8.13], [1.63, 6.87, 9.11]]}}, "density": {"method": "The volume that VASP's r²SCAN+rVV10 gave after the learned potential's quench.", "known_error": "It was 4% from the measured density (root mean square) in 45 oxide glasses and dense films.", "g_per_cm3": 8.84}, "thermal_conductivity": {"method": "Calculated by the harmonic theory of Allen and Feldman, in r²SCAN+rVV10 without spin, by our plane-wave PAW DFT code. That relaxed the cell's atoms again at its volume, to 0.003 eV/Å, and found its force constants by perturbation theory, at 500 eV and Γ. They were interpolated to 4×4×4 wavevectors, with the long-ranged forces of the Born charges. A mode's diffusivity sums its couplings to the others by the heat flux, and we gave that sum's delta function a Gaussian's standard deviation of 1.1 meV, which is four spacings of the lower half of the modes. The modes have Bose–Einstein statistics, and the structure is frozen at every temperature. Anharmonicity, the long free paths of sound waves, any electrons' heat and a film's interfaces are left out.", "known_error": "It usually reads low, and it failed its check on films. For about 55 bulk oxide glasses at room temperature, it gave a median 0.8 of the measured value, and 0.65 to 1.1 for eight in ten. About a quarter of those were measured as diffusivities, which we multiplied by our own heat capacities. For 19 oxide and nitride films the median was 0.8 too, but that range was 0.5 to 1.6, and it predicted the changes between one laboratory's films no better than assuming none. In–Zn and In–Ga–Zn oxides read 0.45 to 0.75, and no oxide of Hf or Zr could be checked. Other temperatures are nearly unchecked, and the cold values can be much lower still, as Si₃N₄'s was at 100 K.", "at_300_k_w_per_m_k": 0.846, "along_x_y_and_z_at_300_k_w_per_m_k": [0.859, 0.857, 0.821], "by_temperature_w_per_m_k": {"100 K": 0.404, "150 K": 0.564, "200 K": 0.689, "250 K": 0.78, "300 K": 0.846, "400 K": 0.928, "500 K": 0.973, "600 K": 1.0}}, "dielectric_response": {"method": "Perturbation theory in r²SCAN+rVV10 by our DFT code, on a shifted 2×2×2 mesh, with the ions' part from the harmonic modes at Γ. One soft mode can dominate that part in a cell.", "known_error": "These weren't themselves checked against measurements. In 356 oxide cells both constants were a median 2% above those of a method in VASP, whose static constant erred by about 25% against measured oxides. That one was 1.6 to 1.8 times too high for five of nine films with much La or Zr, and only 0.4 to 0.6 of the four highest measured constants, those of Nb₂O₅, SrTa₂O₆, LaLuO₃ and a bismuth borate.", "electronic_dielectric_constant": 4.53, "static_dielectric_constant": 21.2, "mean_born_charges_e": {"Hf": 5.06, "La": 4.38, "O": -2.53, "Ta": 6.01, "Zr": 5.15}}, "run_times": ["r²SCAN+rVV10 relaxation, perturbation theory with a field and Allen–Feldman sums in our DFT code (100 atoms): 861 s on 16 vCPUs (AMD EPYC)."]}